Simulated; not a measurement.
{"series": "Exchange of X in MgX2 with NH3, in the gas", "what_changes": "the ligand X", "about": "These values are gathered from the members' own records, and the series may have further members that aren't given here. A pair of members is compared in the methods that have both. The methods disagree on it if two put it in opposite orders, each by more than any stated margin, and it's otherwise too close to tell if one is within that margin. Signs are counted likewise. A percentage is null where the mean size is within the margin. Agreement between methods doesn't show that they're right.", "quantities": [{"quantity": "the reaction's enthalpy at 298 K, in kJ/mol", "methods_and_checks": ["Single points, in Gaussian bases, on PBE0-D3(BJ) structures, with shared vibrational and spin–orbit terms. CCSD(T) is in a triple-zeta basis, with MP2's correction to quadruple zeta. A member may never have been made. The check that follows covers only the members that are marked as within it. On 30 measured exchange enthalpies (nearly all the mean, per ligand, of replacing all of a centre's halides, methyls or hydrides with HF or water), ωB97M-V is off by a mean of 5 kJ/mol (11%), and passes the marks that were set beforehand."], "members": [{"member": "MgCp2 (X = Cp)", "ωB97M-V": 96.2, "PBE0-D3(BJ)": 103.1, "r²SCAN-D4": 104.6, "ωB97M(2)": 97.5, "CCSD(T)": 94.3}, {"member": "Mg(EtCp)2 (X = EtCp, ethylcyclopentadienyl)", "ωB97M-V": 94.5, "PBE0-D3(BJ)": 100.2, "r²SCAN-D4": 99.4, "ωB97M(2)": 95.4, "CCSD(T)": 93.0}, {"member": "MgH2 (X = H)", "ωB97M-V": -44.5, "PBE0-D3(BJ)": -40.5, "r²SCAN-D4": -50.2, "ωB97M(2)": -45.2, "CCSD(T)": -50.7}, {"member": "MgMe2 (X = Me)", "ωB97M-V": -74.4, "PBE0-D3(BJ)": -71.0, "r²SCAN-D4": -77.7, "ωB97M(2)": -75.3, "CCSD(T)": -78.1}, {"member": "MgEt2 (X = Et)", "ωB97M-V": -91.5, "PBE0-D3(BJ)": -87.0, "r²SCAN-D4": -94.6, "ωB97M(2)": -91.7, "CCSD(T)": -94.0}, {"member": "MgF2 (X = F)", "ωB97M-V": 113.3, "PBE0-D3(BJ)": 112.0, "r²SCAN-D4": 118.1, "ωB97M(2)": 113.2, "CCSD(T)": 113.2}, {"member": "MgBr2 (X = Br)", "ωB97M-V": 136.8, "PBE0-D3(BJ)": 142.4, "r²SCAN-D4": 141.1, "ωB97M(2)": 139.8, "CCSD(T)": 134.2}, {"member": "MgI2 (X = I)", "ωB97M-V": 133.7, "PBE0-D3(BJ)": 142.0, "r²SCAN-D4": 137.8, "ωB97M(2)": 137.9, "CCSD(T)": 130.8}, {"member": "Mg(NMe2)2 (X = NMe2, dimethylamido)", "ωB97M-V": -13.1, "PBE0-D3(BJ)": -9.6, "r²SCAN-D4": -10.5, "ωB97M(2)": -11.3, "CCSD(T)": -9.8}, {"member": "Mg(NEtMe)2 (X = NEtMe, ethylmethylamido)", "ωB97M-V": -4.0, "PBE0-D3(BJ)": 0.8, "r²SCAN-D4": 0.7, "ωB97M(2)": -3.0, "CCSD(T)": -1.2}, {"member": "Mg(NEt2)2 (X = NEt2, diethylamido)", "ωB97M-V": 3.1, "PBE0-D3(BJ)": 7.9, "r²SCAN-D4": 6.5, "ωB97M(2)": 3.7, "CCSD(T)": 5.3}, {"member": "Mg(OMe)2 (X = OMe, methoxo)", "ωB97M-V": 56.3, "PBE0-D3(BJ)": 56.7, "r²SCAN-D4": 60.8, "ωB97M(2)": 56.2, "CCSD(T)": 59.7}, {"member": "Mg(OEt)2 (X = OEt, ethoxo)", "ωB97M-V": 56.9, "PBE0-D3(BJ)": 57.8, "r²SCAN-D4": 61.6, "ωB97M(2)": 57.2, "CCSD(T)": 61.3}, {"member": "Mg(OiPr)2 (X = OiPr, isopropoxo)", "ωB97M-V": 57.3, "PBE0-D3(BJ)": 58.2, "r²SCAN-D4": 61.8, "ωB97M(2)": 58.2, "CCSD(T)": 62.6}, {"member": "Mg(OtBu)2 (X = OtBu, tert-butoxo)", "ωB97M-V": 57.4, "PBE0-D3(BJ)": 58.1, "r²SCAN-D4": 61.6, "ωB97M(2)": 58.6, "CCSD(T)": 63.6}, {"member": "Mg(thd)2 (X = thd, 2,2,6,6-tetramethyl-3,5-heptanedionato)", "ωB97M-V": 195.0, "PBE0-D3(BJ)": 192.9, "r²SCAN-D4": 197.6, "ωB97M(2)": 195.7}, {"member": "Mg(iPr-amd)2 (X = iPr-amd, N,N'-diisopropylacetamidinato)", "ωB97M-V": 116.1, "PBE0-D3(BJ)": 120.0, "r²SCAN-D4": 119.9, "ωB97M(2)": 118.8}], "agreement": {"margin": 4.0, "all methods": {"on_each_member's_sign": {"agree": 15, "disagree": 0, "too_close_to_tell": 2}, "on_each_pair's_order": {"agree": 127, "disagree": 0, "too_close_to_tell": 9}}, "PBE0-D3(BJ) against ωB97M-V": {"on_each_member's_sign": {"agree": 15, "disagree": 0, "too_close_to_tell": 2}, "on_each_pair's_order": {"agree": 127, "disagree": 0, "too_close_to_tell": 9}, "mean_difference": 3.23, "mean_absolute_difference_as_percent_of_the_mean_size": 4.6, "mean_absolute_difference_in_changes_between_members_as_percent_of_their_mean_size": 3.6}, "r²SCAN-D4 against ωB97M-V": {"on_each_member's_sign": {"agree": 15, "disagree": 0, "too_close_to_tell": 2}, "on_each_pair's_order": {"agree": 127, "disagree": 0, "too_close_to_tell": 9}, "mean_difference": 2.91, "mean_absolute_difference_as_percent_of_the_mean_size": 5.5, "mean_absolute_difference_in_changes_between_members_as_percent_of_their_mean_size": 3.8}, "ωB97M(2) against ωB97M-V": {"on_each_member's_sign": {"agree": 15, "disagree": 0, "too_close_to_tell": 2}, "on_each_pair's_order": {"agree": 127, "disagree": 0, "too_close_to_tell": 9}, "mean_difference": 0.976, "mean_absolute_difference_as_percent_of_the_mean_size": 1.5, "mean_absolute_difference_in_changes_between_members_as_percent_of_their_mean_size": 1.6}, "CCSD(T) against ωB97M-V": {"on_each_member's_sign": {"agree": 13, "disagree": 0, "too_close_to_tell": 2}, "on_each_pair's_order": {"agree": 97, "disagree": 0, "too_close_to_tell": 8}, "mean_difference": 0.413, "mean_absolute_difference_as_percent_of_the_mean_size": 4.7, "mean_absolute_difference_in_changes_between_members_as_percent_of_their_mean_size": 5.2}}}, {"quantity": "the saddle point's enthalpy over the separate reactants at 298 K, in kJ/mol", "methods_and_checks": ["Single points, in Gaussian bases, on PBE0-D3(BJ) structures, with shared vibrational and spin–orbit terms. CCSD(T) is in a triple-zeta basis, with MP2's correction to quadruple zeta. A member may never have been made. The check that follows covers only the members that are marked as within it. A check on 9 measured activation energies (of β-hydride elimination from alkyls of B, Al and Ga, and of the decay of SiH4, Si2H6 and GeH4) missed its marks, as only 5 gave a saddle in PBE0. With ωB97M-V added for such saddles, 9 of the same cases give one, and ωB97M-V is off by a mean of 10 kJ/mol (6.3%), and most on Si2H6, whose saddle lies under its products. Its changes between like molecules are 83% off, and too few are clear for a verdict. Any complex of the two reactants isn't calculated here. Where a Lewis acid meets a base such as NH3 or H2O, the barrier from their complex can be higher by 100 kJ/mol or more."], "members": [{"member": "MgCp2 (X = Cp)", "note": "In enthalpy the saddle lies below the separate products, so parting those takes more than this barrier.", "ωB97M-V": 80.0, "PBE0-D3(BJ)": 75.5, "r²SCAN-D4": 73.3, "ωB97M(2)": 83.0, "CCSD(T)": 81.7}, {"member": "Mg(EtCp)2 (X = EtCp, ethylcyclopentadienyl)", "note": "In enthalpy the saddle lies below the separate products, so parting those takes more than this barrier.", "ωB97M-V": 69.6, "PBE0-D3(BJ)": 65.1, "r²SCAN-D4": 60.9, "ωB97M(2)": 72.5, "CCSD(T)": 71.5}, {"member": "MgH2 (X = H)", "ωB97M-V": 14.4, "PBE0-D3(BJ)": 0.6, "r²SCAN-D4": -9.7, "ωB97M(2)": 15.7, "CCSD(T)": 11.3}, {"member": "MgMe2 (X = Me)", "ωB97M-V": 16.8, "PBE0-D3(BJ)": 1.9, "r²SCAN-D4": -6.8, "ωB97M(2)": 19.1, "CCSD(T)": 14.4}, {"member": "MgEt2 (X = Et)", "ωB97M-V": 8.0, "PBE0-D3(BJ)": -6.5, "r²SCAN-D4": -15.8, "ωB97M(2)": 10.9, "CCSD(T)": 5.6}, {"member": "Mg(NMe2)2 (X = NMe2, dimethylamido)", "note": "The saddle lies below the separate reactants, which first bind to each other. In enthalpy the saddle lies below the separate products, so parting those takes more than this barrier.", "ωB97M-V": -57.0, "PBE0-D3(BJ)": -70.6, "r²SCAN-D4": -74.4, "ωB97M(2)": -56.6, "CCSD(T)": -58.9}, {"member": "Mg(NEtMe)2 (X = NEtMe, ethylmethylamido)", "note": "The saddle lies below the separate reactants, which first bind to each other. In enthalpy the saddle lies below the separate products, so parting those takes more than this barrier.", "ωB97M-V": -51.2, "PBE0-D3(BJ)": -62.8, "r²SCAN-D4": -65.0, "ωB97M(2)": -50.7, "CCSD(T)": -53.2}, {"member": "Mg(NEt2)2 (X = NEt2, diethylamido)", "note": "The saddle lies below the separate reactants, which first bind to each other. In enthalpy the saddle lies below the separate products, so parting those takes more than this barrier.", "ωB97M-V": -45.7, "PBE0-D3(BJ)": -56.6, "r²SCAN-D4": -60.1, "ωB97M(2)": -44.5, "CCSD(T)": -47.6}, {"member": "Mg(OMe)2 (X = OMe, methoxo)", "note": "The saddle lies below the separate reactants, which first bind to each other. In enthalpy the saddle lies below the separate products, so parting those takes more than this barrier.", "ωB97M-V": -33.5, "PBE0-D3(BJ)": -41.4, "r²SCAN-D4": -41.7, "ωB97M(2)": -33.8, "CCSD(T)": -33.3}, {"member": "Mg(OEt)2 (X = OEt, ethoxo)", "note": "The saddle lies below the separate reactants, which first bind to each other. In enthalpy the saddle lies below the separate products, so parting those takes more than this barrier.", "ωB97M-V": -35.2, "PBE0-D3(BJ)": -44.4, "r²SCAN-D4": -44.3, "ωB97M(2)": -34.9, "CCSD(T)": -34.1}, {"member": "Mg(OiPr)2 (X = OiPr, isopropoxo)", "note": "The saddle lies below the separate reactants, which first bind to each other. In enthalpy the saddle lies below the separate products, so parting those takes more than this barrier.", "ωB97M-V": -36.4, "PBE0-D3(BJ)": -46.1, "r²SCAN-D4": -45.9, "ωB97M(2)": -35.7, "CCSD(T)": -35.0}, {"member": "Mg(OtBu)2 (X = OtBu, tert-butoxo)", "note": "The saddle lies below the separate reactants, which first bind to each other. In enthalpy the saddle lies below the separate products, so parting those takes more than this barrier.", "ωB97M-V": -37.2, "PBE0-D3(BJ)": -47.5, "r²SCAN-D4": -47.4, "ωB97M(2)": -36.2, "CCSD(T)": -35.1}, {"member": "Mg(iPr-amd)2 (X = iPr-amd, N,N'-diisopropylacetamidinato)", "note": "The saddle lies below the separate reactants, which first bind to each other. In enthalpy the saddle lies below the separate products, so parting those takes more than this barrier.", "ωB97M-V": -9.4, "PBE0-D3(BJ)": -20.4, "r²SCAN-D4": -21.6, "ωB97M(2)": -7.1}], "agreement": {"margin": 4.0, "all methods": {"on_each_member's_sign": {"agree": 10, "disagree": 3}, "on_each_pair's_order": {"agree": 71, "disagree": 0, "too_close_to_tell": 7}}, "PBE0-D3(BJ) against ωB97M-V": {"on_each_member's_sign": {"agree": 10, "disagree": 1, "too_close_to_tell": 2}, "on_each_pair's_order": {"agree": 71, "disagree": 0, "too_close_to_tell": 7}, "mean_difference": -10.5, "mean_absolute_difference_as_percent_of_the_mean_size": 27.6, "mean_absolute_difference_in_changes_between_members_as_percent_of_their_mean_size": 7.9}, "r²SCAN-D4 against ωB97M-V": {"on_each_member's_sign": {"agree": 10, "disagree": 3}, "on_each_pair's_order": {"agree": 71, "disagree": 0, "too_close_to_tell": 7}, "mean_difference": -14.0, "mean_absolute_difference_as_percent_of_the_mean_size": 36.8, "mean_absolute_difference_in_changes_between_members_as_percent_of_their_mean_size": 14.4}, "ωB97M(2) against ωB97M-V": {"on_each_member's_sign": {"agree": 13, "disagree": 0}, "on_each_pair's_order": {"agree": 71, "disagree": 0, "too_close_to_tell": 7}, "mean_difference": 1.42, "mean_absolute_difference_as_percent_of_the_mean_size": 3.9, "mean_absolute_difference_in_changes_between_members_as_percent_of_their_mean_size": 2.7}, "CCSD(T) against ωB97M-V": {"on_each_member's_sign": {"agree": 12, "disagree": 0}, "on_each_pair's_order": {"agree": 59, "disagree": 0, "too_close_to_tell": 7}, "mean_difference": -0.442, "mean_absolute_difference_as_percent_of_the_mean_size": 4.6, "mean_absolute_difference_in_changes_between_members_as_percent_of_their_mean_size": 4.5}}}]}